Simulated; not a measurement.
{"material": "amorphous SiO₂/largely crystalline HfO₂ with an oxide layer of 75% In and 25% Lu", "family": "dipole layers between amorphous silica and largely crystalline hafnia", "design": {"dopant": "In", "codopant": "Lu", "share": 25}, "added_cations_1e14_per_cm2": {"In": 5.44, "Lu": 1.81}, "method": "Learned potentials made this structure. NEP89 quenched the two films, and PET-MAD relaxed them, and then, with every mass set to 25 u, melted the middle of the stack at 5000 K, held it at 3200 K for 4.5 ps, cooled it to 1400 K in 9 ps and then to 100 K, and relaxed it. r²SCAN at 500 eV (PAW, Γ point, dipole correction) then relaxed it for up to 12 steps, towards 0.12 eV/Å. Atoms tagged 0 stayed where the potentials put them, and those tagged 2 moved as one body. The undoped stacks' and crystalline oxides' values were calculated beforehand in the DFT code, with the same PAW files. A threshold shift is the vacuum step of a blank, which is the same stack with a layer of HfO₂, less this stack's.", "check_against_measurements": "This method missed its check: for six elements, differences between mean shifts were 0.32 V off, where 0.25 was allowed and predicting no change gives 0.44. That supports a large change's direction, and not its size. The other quantities are unchecked. No measured shift was compared for In. No measured shift was compared for Lu.", "limits": "There is no silicon channel, gate metal or fixed charge, and the layer was put at the interface by hand. The potentials have no explicit long-range electrostatics. PET-MAD's energies favour large dipoles more than r²SCAN's do, so it probably exaggerates differences between layers. The slab's free faces can set its gap. The melt's height is fixed by an assumed volume for each oxide, which the added thickness mostly repeats.", "note": "This is one small glass. Its step scatters from glass to glass by 0.6 to 1.2 V, depending on the layer, so only the mean of many is a prediction. A state's shares are as the DFT code divides it among the atoms, and another division would give other shares.", "zero_of_the_shifts": "The blank only adds HfO₂ to HfO₂, which should shift nothing, yet its vacuum step lies 0.26 ± 0.05 V from that of the stack with no layer, for an unknown cause. So the zero of these shifts is unsure by about that much, and those from the blank were mostly more negative than the measured ones. This layer's mean shift is negative from the blank and positive from the stack with no layer, so the calculation doesn't show which way it moves a threshold.", "threshold_shift_of_all_cells_V": {"mean": -0.205, "standard_error": 0.072, "cells": 127, "mean_from_the_stack_with_no_layer": 0.057}, "r2SCAN": {"vacuum_step_hafnia_less_silica_eV": -2.619, "slab_gap_eV": 2.038, "highest_filled_state_shares": {"O": 0.92, "Si": 0.03, "Hf": 0.0, "In": 0.01, "Lu": 0.03}, "lowest_empty_state_shares": {"O": 0.46, "Si": 0.0, "Hf": 0.05, "In": 0.44, "Lu": 0.05}, "threshold_shift_V": 1.268, "largest_force_left_eV_per_angstrom": 0.086, "dopants": {"In": {"effective_coordination_number": 4.94, "oxygen_bond_angstrom": 2.13, "share_of_its_oxygens_on_Si": 0.27, "share_of_its_oxygens_on_Hf": 0.81}, "Lu": {"effective_coordination_number": 3.92, "oxygen_bond_angstrom": 2.1, "share_of_its_oxygens_on_Si": 0.62, "share_of_its_oxygens_on_Hf": 0.38}}, "Si_O_Si_bridges": 42, "oxygens_on_one_Si": 12, "O_O_bonds": 0}, "structure_from_the_learned_potentials": {"cell_angstrom": [10.5, 10.5, 29.0], "elements": "O O O O Si O O Si O Si O Si O O O O O Si Si O O Si Si Si O Si O O O Si O O O Si Si O O O Si O Si O O Si O Si O O Si O O O O O Si O O O O O O Si O Si Si O O O Si O O Si O O Hf O O O O O Hf O Hf Hf O O O Hf Hf O Hf Hf O O Hf Hf O O O O O O O O O Hf O O Hf Hf O O O O O O O Hf O O O Hf Hf Hf O Hf Hf O O O Hf O O O Hf O O O Hf O Hf O Hf O In In In In O O In O Lu O O O O O O O Lu O O In", "tags": "11101010110011101010101001111111010100000111000000000001100111001111000111221212221211212222211111112212122121221211212111211122221221122111212211111111111111111111", "positions_angstrom": [[3.453, 5.488, 11.79], [7.523, 8.01, 9.949], [10.352, 2.261, 12.404], [5.884, 2.443, 5.665], [0.136, 3.104, 11.08], [0.564, 1.267, 5.58], [6.784, 2.521, 12.153], [8.22, 1.629, 8.465], [8.991, 6.022, 9.32], [2.447, 5.238, 10.551], [4.979, 0.571, 7.43], [3.121, 4.092, 7.847], [7.191, 0.003, 11.758], [0.448, 8.595, 10.214], [1.691, 3.932, 17.476], [8.508, 2.124, 5.425], [9.651, 6.803, 11.756], [9.2, 8.319, 6.042], [1.551, 7.923, 9.202], [8.0, 7.351, 5.436], [5.776, 1.125, 9.92], [5.835, 0.018, 8.683], [6.524, 7.212, 11.005], [1.862, 1.843, 8.942], [3.276, 1.653, 5.796], [4.397, 7.856, 9.186], [8.278, 1.862, 10.061], [3.366, 4.736, 9.3], [1.237, 6.25, 15.899], [2.172, 4.916, 16.204], [9.409, 4.171, 11.004], [1.472, 4.069, 11.15], [7.012, 6.582, 7.713], [8.878, 5.667, 10.9], [3.934, 6.487, 6.334], [3.004, 8.492, 9.668], [9.583, 1.3, 7.661], [5.411, 6.386, 5.64], [4.66, 1.943, 6.614], [0.157, 7.94, 5.393], [6.974, 6.236, 6.112], [10.422, 9.089, 12.933], [2.968, 1.486, 10.151], [6.996, 1.453, 10.994], [1.915, 0.639, 7.85], [9.534, 1.0, 6.058], [1.792, 3.168, 7.979], [2.84, 7.321, 5.475], [8.152, 7.243, 8.673], [7.395, 0.229, 8.277], [2.162, 9.77, 5.589], [4.149, 7.168, 7.776], [7.429, 4.682, 5.793], [3.195, 5.057, 6.559], [1.643, 8.293, 5.972], [2.148, 0.458, 12.54], [5.147, 6.883, 10.221], [9.048, 9.944, 5.791], [7.467, 2.858, 7.707], [7.308, 5.846, 11.39], [4.085, 2.179, 12.635], [5.89, 9.772, 12.408], [4.41, 3.12, 7.704], [1.981, 0.748, 6.205], [3.4, 0.991, 11.691], [0.492, 2.092, 9.832], [5.422, 9.055, 8.985], [3.573, 5.555, 16.821], [7.337, 3.072, 6.098], [9.196, 7.953, 7.645], [1.437, 8.235, 7.569], [0.277, 7.986, 11.751], [5.184, 7.107, 15.145], [0.417, 8.695, 19.975], [2.139, 0.519, 23.179], [0.386, 6.918, 23.604], [0.654, 1.041, 15.699], [2.142, 9.766, 21.595], [9.514, 6.03, 18.268], [5.64, 9.773, 21.592], [9.138, 0.521, 23.177], [5.639, 7.246, 21.792], [9.298, 9.808, 19.489], [5.639, 0.523, 23.176], [0.283, 0.714, 19.497], [5.662, 3.536, 17.655], [5.639, 1.996, 21.786], [5.561, 5.384, 16.014], [7.39, 8.36, 22.075], [7.39, 4.478, 23.549], [5.639, 5.773, 23.18], [0.39, 3.106, 22.077], [3.89, 4.477, 23.552], [0.431, 3.664, 19.907], [7.403, 2.201, 17.502], [7.695, 7.02, 17.91], [6.156, 8.179, 12.26], [7.464, 5.735, 16.434], [4.816, 8.829, 17.571], [9.125, 3.268, 17.808], [0.389, 4.476, 23.549], [9.14, 7.241, 21.783], [0.315, 8.927, 15.769], [7.392, 6.92, 23.602], [7.411, 8.782, 19.775], [7.39, 3.11, 22.075], [2.139, 7.239, 21.789], [8.801, 0.618, 17.812], [3.888, 8.358, 22.079], [9.048, 4.494, 19.451], [7.389, 9.728, 23.55], [0.388, 9.725, 23.546], [2.198, 1.185, 17.991], [2.139, 1.989, 21.788], [3.975, 5.755, 19.801], [7.429, 5.826, 19.604], [3.887, 6.919, 23.607], [4.231, 1.82, 18.124], [9.14, 1.992, 21.788], [2.105, 8.986, 17.828], [3.842, 3.268, 19.683], [2.235, 4.603, 19.464], [3.888, 3.109, 22.077], [5.247, 8.996, 15.608], [7.197, 8.726, 16.295], [2.051, 10.136, 19.546], [2.139, 5.769, 23.181], [5.638, 4.524, 21.594], [3.888, 1.669, 23.603], [3.89, 9.727, 23.553], [5.707, 4.733, 19.439], [7.388, 1.67, 23.601], [9.137, 9.769, 21.592], [9.251, 8.5, 17.917], [3.727, 7.234, 18.398], [9.14, 4.518, 21.591], [0.389, 1.667, 23.607], [5.62, 6.378, 18.036], [2.248, 10.388, 16.288], [3.893, 0.542, 19.639], [9.139, 5.772, 23.175], [2.348, 4.097, 14.857], [0.39, 8.355, 22.075], [2.141, 4.518, 21.596], [3.579, 4.106, 13.219], [5.553, 9.72, 19.426], [0.49, 7.412, 17.548], [6.002, 2.07, 13.973], [7.35, 3.294, 19.856], [5.818, 10.229, 13.992], [8.956, 9.765, 16.203], [1.842, 6.425, 18.76], [0.384, 0.641, 13.434], [1.561, 6.361, 9.714], [5.276, 4.003, 14.563], [4.504, 10.258, 11.72], [1.604, 7.31, 12.366], [3.767, 8.488, 19.98], [4.071, 0.796, 16.326], [6.076, 0.98, 18.376], [1.516, 7.804, 14.333], [3.11, 9.033, 15.067], [7.237, 1.787, 15.633], [0.328, 2.108, 17.728]]}, "structure_after_r2SCAN": {"cell_angstrom": [10.5, 10.5, 29.0], "elements": "O O O O Si O O Si O Si O Si O O O O O Si Si O O Si Si Si O Si O O O Si O O O Si Si O O O Si O Si O O Si O Si O O Si O O O O O Si O O O O O O Si O Si Si O O O Si O O Si O O Hf O O O O O Hf O Hf Hf O O O Hf Hf O Hf Hf O O Hf Hf O O O O O O O O O Hf O O Hf Hf O O O O O O O Hf O O O Hf Hf Hf O Hf Hf O O O Hf O O O Hf O O O Hf O Hf O Hf O In In In In O O In O Lu O O O O O O O Lu O O In", "tags": "11101010110011101010101001111111010100000111000000000001100111001111000111221212221211212222211111112212122121221211212111211122221221122111212211111111111111111111", "positions_angstrom": [[3.411, 5.559, 11.758], [7.509, 7.987, 9.953], [10.388, 2.336, 12.393], [5.884, 2.443, 5.665], [0.147, 3.132, 11.044], [0.564, 1.267, 5.58], [6.732, 2.507, 12.121], [8.22, 1.629, 8.465], [8.976, 5.999, 9.285], [2.426, 5.284, 10.504], [4.979, 0.571, 7.43], [3.121, 4.092, 7.847], [7.152, -0.017, 11.674], [0.321, 8.571, 10.078], [1.552, 3.848, 17.198], [8.508, 2.124, 5.425], [9.564, 6.763, 11.717], [9.2, 8.319, 6.042], [1.509, 7.909, 9.165], [8.0, 7.351, 5.436], [5.747, 1.148, 9.892], [5.835, 0.018, 8.683], [6.491, 7.16, 10.964], [1.862, 1.843, 8.942], [3.276, 1.653, 5.796], [4.359, 7.869, 9.181], [8.274, 1.859, 10.06], [3.367, 4.744, 9.294], [1.09, 6.167, 15.658], [2.023, 4.831, 15.926], [9.398, 4.151, 10.945], [1.49, 4.085, 11.141], [7.012, 6.582, 7.713], [8.821, 5.622, 10.847], [3.934, 6.487, 6.334], [2.952, 8.465, 9.68], [9.583, 1.3, 7.661], [5.411, 6.386, 5.64], [4.66, 1.943, 6.614], [0.157, 7.94, 5.393], [6.974, 6.236, 6.112], [10.249, 9.068, 12.767], [2.951, 1.447, 10.127], [6.965, 1.464, 10.952], [1.915, 0.639, 7.85], [9.534, 1.0, 6.058], [1.792, 3.168, 7.979], [2.84, 7.321, 5.475], [8.152, 7.243, 8.673], [7.395, 0.229, 8.277], [2.162, 9.77, 5.589], [4.149, 7.168, 7.776], [7.429, 4.682, 5.793], [3.195, 5.057, 6.559], [1.643, 8.293, 5.972], [2.074, 0.313, 12.456], [5.105, 6.876, 10.2], [9.048, 9.944, 5.791], [7.467, 2.858, 7.707], [7.25, 5.776, 11.325], [3.991, 2.046, 12.572], [5.856, 9.72, 12.279], [4.41, 3.12, 7.704], [1.981, 0.748, 6.205], [3.335, 0.862, 11.622], [0.495, 2.094, 9.829], [5.392, 9.07, 9.018], [3.428, 5.465, 16.538], [7.337, 3.072, 6.098], [9.196, 7.953, 7.645], [1.437, 8.235, 7.569], [0.135, 7.981, 11.603], [5.053, 6.998, 14.861], [0.273, 8.592, 19.643], [1.993, 0.418, 22.851], [0.24, 6.817, 23.275], [0.526, 1.012, 15.472], [1.996, 9.665, 21.267], [9.389, 5.988, 18.01], [5.494, 9.672, 21.263], [8.992, 0.419, 22.849], [5.493, 7.145, 21.464], [9.153, 9.722, 19.167], [5.493, 0.422, 22.847], [0.149, 0.621, 19.18], [5.522, 3.456, 17.359], [5.493, 1.895, 21.457], [5.437, 5.299, 15.746], [7.244, 8.259, 21.747], [7.244, 4.377, 23.22], [5.493, 5.672, 22.852], [0.244, 3.004, 21.749], [3.744, 4.376, 23.224], [0.291, 3.571, 19.597], [7.281, 2.131, 17.262], [7.56, 6.951, 17.603], [6.162, 8.133, 12.228], [7.343, 5.646, 16.162], [4.683, 8.748, 17.282], [9.004, 3.207, 17.499], [0.243, 4.374, 23.22], [8.994, 7.14, 21.454], [0.217, 8.921, 15.512], [7.246, 6.819, 23.274], [7.277, 8.672, 19.464], [7.244, 3.009, 21.746], [1.993, 7.138, 21.461], [8.637, 0.533, 17.55], [3.742, 8.257, 21.751], [8.915, 4.422, 19.132], [7.243, 9.627, 23.222], [0.242, 9.624, 23.218], [2.077, 1.107, 17.709], [1.993, 1.888, 21.459], [3.837, 5.663, 19.496], [7.286, 5.726, 19.302], [3.741, 6.817, 23.279], [4.101, 1.748, 17.835], [8.994, 1.891, 21.459], [1.999, 8.906, 17.524], [3.699, 3.178, 19.394], [2.101, 4.519, 19.157], [3.742, 3.008, 21.749], [5.128, 8.87, 15.335], [7.076, 8.612, 16.044], [1.92, 10.051, 19.231], [1.993, 5.668, 22.852], [5.492, 4.423, 21.265], [3.742, 1.568, 23.275], [3.744, 9.626, 23.224], [5.568, 4.655, 19.128], [7.242, 1.569, 23.272], [8.991, 9.668, 21.264], [9.119, 8.437, 17.588], [3.589, 7.144, 18.092], [8.994, 4.417, 21.263], [0.243, 1.566, 23.278], [5.484, 6.301, 17.748], [2.142, 10.346, 16.0], [3.756, 0.44, 19.334], [8.993, 5.67, 22.846], [2.164, 3.997, 14.591], [0.244, 8.254, 21.746], [1.995, 4.416, 21.268], [3.445, 3.999, 12.996], [5.421, 9.63, 19.104], [0.363, 7.357, 17.295], [5.824, 1.972, 13.86], [7.22, 3.191, 19.529], [5.735, 10.186, 13.853], [8.805, 9.711, 15.888], [1.707, 6.345, 18.483], [0.262, 0.596, 13.27], [1.505, 6.335, 9.63], [5.106, 3.901, 14.375], [4.447, 10.144, 11.603], [1.514, 7.359, 12.152], [3.629, 8.388, 19.669], [3.951, 0.777, 16.022], [5.934, 0.912, 18.118], [1.408, 7.745, 14.127], [3.02, 8.938, 14.854], [7.174, 1.668, 15.408], [0.201, 2.04, 17.427]]}, "run_times": ["melt and quench of 2 cells with the learned potential PET-MAD, 64 runs (164 atoms): 2,206 to 5,253 s each on 4 vCPUs (AMD EPYC, Intel Xeon).", "r²SCAN relaxation, 128 runs (164 atoms): 121 to 874 s each on 16 vCPUs (AMD EPYC, Intel Xeon).", "HSE06 single point, 4 runs (164 atoms): 380 to 559 s each on 16 vCPUs (AMD EPYC)."]}